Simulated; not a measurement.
{"formula": "C7H6ClN5", "space_group": "P2_1/c", "property": "relaxed structure and formation energy", "method": {"name": "r²SCAN+rVV10", "program": "dft", "known_error": "On molecular and organic crystals with hydrogen in our tests, none with a Hubbard U, it put 14 formation energies 0.1 eV per atom below their measured enthalpies, and made volumes 5% too small, on average. Its competing phases and elements may have used any of our builds. Put on one zero, their energies agreed within 0.13 meV per atom in nine of ten, but about one magnetic run in fifty ended in another state."}, "notes": ["The hull is built from a list of measured and predicted phases of these elements, in the same method. Most of those were relaxed by a learned potential and then loosely by DFT, which in a few left the potential's cell as it was.", "The formation energy leaves out zero-point energy, which matters with so much hydrogen, and in our tests those of compounds rich in N–H bonds lay 0.06 to 0.19 eV per atom below their measured enthalpies.", "The cohesive energy is relative to free atoms, and not to free molecules.", "An organic compound can lie far above the hull and still keep, since its bonds change only over high barriers.", "The groups are judged by their atoms' distances, and leave out bonds to metals.", "A label such as C1 counts that element's sites, in the structure's order.", "The formation energy is relative to graphite, H₂ molecules, N₂ molecules and Cl₂ molecules.", "Our list of phases has no other structure of this formula, so none was compared.", "In a crystal of molecules, the gap in r²SCAN+rVV10 was typically 35 to 45% narrower than by G₀W₀ in our tests."], "structure": {"cell": {"a": 10.248, "b": 7.495, "c": 11.47, "beta": 113.03}, "sites": [["C", "4e", 0.1052, 0.0257, 0.2134], ["C", "4e", 0.1396, 0.1168, 0.1238], ["C", "4e", 0.1733, 0.634, 0.7625], ["C", "4e", 0.2429, 0.0495, 0.0848], ["C", "4e", 0.2718, 0.7051, 0.72], ["C", "4e", 0.3064, 0.6138, 0.6311], ["C", "4e", 0.3633, 0.2063, 0.5118], ["H", "4e", 0.0261, 0.0799, 0.2444], ["H", "4e", 0.1493, 0.7032, 0.8346], ["H", "4e", 0.3223, 0.6691, 0.2575], ["H", "4e", 0.3835, 0.6663, 0.5971], ["H", "4e", 0.3721, 0.1146, 0.6827], ["H", "4e", 0.4643, -0.0088, 0.6088], ["N", "4e", 0.2829, 0.0558, 0.8913], ["N", "4e", 0.2855, 0.1417, -0.0025], ["N", "4e", 0.3532, 0.1541, 0.8455], ["N", "4e", 0.3908, 0.0863, 0.6036], ["N", "4e", 0.4053, 0.1982, 0.4153], ["Cl", "4e", 0.0538, 0.1867, 0.5597]], "relaxed_in": "r²SCAN+rVV10", "before_relaxation": {"source": "a measured one from the Crystallography Open Database", "space_group": "P2_1/c", "cell": {"a": 10.79, "b": 7.483, "c": 11.724, "beta": 108.71}, "sites": [["C", "4e", 0.1065, 0.0399, 0.2051], ["C", "4e", 0.1489, 0.1266, 0.1201], ["C", "4e", 0.1624, 0.6185, 0.7544], ["C", "4e", 0.2482, 0.0514, 0.0853], ["C", "4e", 0.2566, 0.695, 0.7162], ["C", "4e", 0.2999, 0.6101, 0.6323], ["C", "4e", 0.3767, 0.2154, 0.5164], ["H", "4e", 0.0397, 0.0894, 0.229], ["H", "4e", 0.136, 0.6736, 0.8138], ["H", "4e", 0.2916, 0.6949, 0.2471], ["H", "4e", 0.3649, 0.6626, 0.6072], ["H", "4e", 0.3826, 0.1286, 0.6707], ["H", "4e", 0.4607, 0.018, 0.613], ["N", "4e", 0.289, 0.0636, 0.8932], ["N", "4e", 0.2993, 0.1397, 0.0023], ["N", "4e", 0.3566, 0.163, 0.8466], ["N", "4e", 0.4106, 0.1082, 0.6111], ["N", "4e", 0.4134, 0.1982, 0.4187], ["Cl", "4e", 0.0805, 0.1746, 0.5598]]}}, "values": {"formation_energy_eV_per_atom": 0.04, "energy_above_hull_meV_per_atom": 329, "cohesive_energy_eV_per_atom": 4.87, "band_gap_eV": 3.77, "gap_is_direct": false, "least_direct_gap_eV": 3.82, "density_g_per_cm3": 1.6, "volume_Å3_per_atom": 10.67, "magnetic_order": "none", "covalent_groups_of_non_metals_per_formula_unit": {"C7H6ClN5": 1}, "dimensions_of_bonding": 0, "is_polar": false, "nearest_neighbours_Å": {"H–N": 1.02, "C–H": 1.08, "N–N": 1.28, "C–N": 1.33, "C–C": 1.38, "C–Cl": 1.72}, "neighbours": {"C1, C3, C5 and C6": "1 H at 1.08 Å and 2 C at 1.38 to 1.39 Å (C–C–C 119 to 120°)", "C2": "2 C at 1.39 and 1.40 Å (120° apart) and 1 Cl at 1.72 Å", "C4": "2 C at 1.39 and 1.40 Å and 1 N at 1.42 Å", "C7": "3 N (1 at 1.33, 1 at 1.34 and 1 at 1.36 Å)", "H1, H2, H3 and H4": "1 C at 1.08 Å", "H5": "1 N at 1.02 Å, facing 1 N at 1.97 Å (N–H···N 174°)", "H6": "1 N at 1.02 Å, facing 1 N at 2.04 Å (N–H···N 170°)", "N1 and N3": "2 N at 1.28 to 1.37 Å (106 to 113° apart)", "N2": "2 C at 1.36 and 1.42 Å and 1 N at 1.37 Å", "N4": "2 H at 1.02 Å (119° apart) and 1 C at 1.33 Å", "N5": "1 C at 1.34 Å and 1 N at 1.35 Å (C–N–N 106°)", "Cl": "1 C at 1.72 Å"}, "lowest_mixture_of_other_formulas": [{"formula": "NH4Cl", "space_group": "P-43m", "share_of_atoms": 0.316, "formation_energy_eV_per_atom": -0.706, "structure_is_from": "the Materials Project"}, {"formula": "C", "share_of_atoms": 0.316}, {"formula": "C3H6N6", "space_group": "P2_1/c", "share_of_atoms": 0.263, "formation_energy_eV_per_atom": -0.23}, {"formula": "N2", "space_group": "P4_2/mnm", "share_of_atoms": 0.105, "formation_energy_eV_per_atom": -0.047, "structure_is_from": "the Materials Project"}], "energy_above_that_mixture_meV_per_atom": 329}, "measured": ["Measured at an unlisted temperature: a = 10.790 Å, b = 7.483 Å, c = 11.724 Å and β = 108.71° (Yella et al., Organic & biomolecular chemistry, 2011; COD 7151805). The relaxed volume is 9.6% smaller. In the measured cell, the relaxed fractional coordinates put the farthest atom 0.37 Å from its measured place."], "notes_on_the_results": {"notes": ["DFT reaches this structure both by itself and after a learned potential has taken the relaxation's first steps. No distortion of lower symmetry was looked for, except any that an order of spins or orbitals brings, so the crystal may be unstable against one.", "Its volume ends 10% smaller than in the measured structure from which it began. The calculation leaves out thermal and zero-point expansion.", "The strongest bonds, judged by their lengths, form separate C₇H₆N₅Cl groups, and the shortest contact between those is H–N at 1.97 Å. Between atoms other than H it is N–N at 2.99 Å.", "No moments survive from a start with parallel spins.", "The band gap is indirect, from a point near k = (0.02, 0.44, −0.03) to the zone-boundary point k = (0.5, 0, 0). The least direct gap lies at a point near k = (0, 0.33, 0). Here k is in the reciprocal axes of the conventional cell."]}, "run_times": {"relaxation_and_ground_state": ["The learned potential PET-MAD, first guess at the structure, which DFT may not use (76 atoms): 68 s on 4 vCPUs (AMD EPYC).", "r²SCAN+rVV10 single point, 2 runs (76 atoms, 12 k-points, spin-polarised): 20 to 22 s each on 16 vCPUs (Intel Xeon).", "r²SCAN+rVV10 relaxation, 5 runs (76 atoms): from 17 s (18 k-points, 2 steps) to 71 s (12 k-points, 21 steps) on 16 vCPUs (Intel Xeon), summing to 3.0 min.", "r²SCAN+rVV10 single point with band energies, 3 runs (76 atoms, 18 k-points): from 16 s (bands at 36 k-points) to 33 s (bands at 60 k-points) on 16 vCPUs (Intel Xeon), summing to 65 s.", "Together these used 82 vCPU-minutes."]}}